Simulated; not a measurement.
{"formula": "MnFeCl6", "space_group": "C2/m", "property": "magnetic ground state among collinear orders", "method": {"name": "r²SCAN+U+rVV10 (U = 1.7 eV on Mn and 2.5 eV on Fe)", "program": "dft", "known_error": "On oxides and halides with a U in our tests, it told rightly whether a magnet has a net moment or is an antiferromagnet in 158 of 184, missed measured ordered moments by 0.3 μB on average, and gave an order to 10 of 11 that really have none. Its competing phases and elements may have used any of our builds. Put on one zero, their energies agreed within 0.13 meV per atom in nine of ten, but about one magnetic run in fifty ended in another state."}, "notes": ["The moments are spins alone, and a site's is that within a sphere whose radius is about 0.4 of its atom's shortest bond.", "A label such as Cl1 counts that element's sites, in the structure's order.", "In our tests on five chlorides and bromides, the gap in r²SCAN with a U was up to 1.5 eV too narrow."], "caution": "Some of these results are doubtful; see the notes after them.", "structure": {"cell": {"a": 5.985, "b": 10.565, "c": 5.992, "beta": 109.33}, "sites": [["Mn", "2a", 0, 0, 0], ["Fe", "2d", 0, 0.5, 0.5], ["Cl", "4i", 0.266, 0, 0.7386], ["Cl", "8j", 0.2355, 0.1535, 0.2399]], "relaxed_in": "r²SCAN+U+rVV10 (U = 1.7 eV on Mn and 2.5 eV on Fe)", "starting_structure": "a calculated one from the Alexandria database"}, "values": {"magnetic_order": "ferrimagnetic", "kind_of_order_is_decided_in_this_method": true, "net_moment_μB_per_formula_unit": 1.0, "magnetisation_T": 0.065, "site_moments_μB": {"Mn": -3.76, "Fe": 3.99, "Cl1": 0.1, "Cl2": 0.14}, "list_of_orders": [{"order": "the ground state's order (spins opposed in all of the Fe–Mn pairs at 3.47 Å, all at 4.95 Å and none of the Mn–Mn pairs at 6.08 Å)", "energy_meV_per_magnetic_atom": -93}, {"order": "spins opposed in all of the Fe–Mn pairs at 3.47 Å, all at 4.95 Å and all of the Mn–Mn pairs at 6.08 Å", "energy_meV_per_magnetic_atom": -92}, {"order": "spins opposed in none of the Fe–Mn pairs at 3.47 Å, all at 4.95 Å and half of the Mn–Mn pairs at 6.08 Å", "energy_meV_per_magnetic_atom": -68}, {"order": "parallel spins", "energy_meV_per_magnetic_atom": 0}]}, "ground_state": {"method": "r²SCAN+U+rVV10", "program": "dft", "energy_above_hull_meV_per_atom": 52}, "notes_on_the_results": {"notes": ["By their coarse meshes of k-points, the list's energies can be several meV off.", "Spins are opposed in all of the Fe–Mn pairs at 3.46 Å and in all at 4.89 Å. The pairs that Cl bridges at over 140° are Fe–Cl–Mn at 4.89 Å (179°), all opposed.", "This is the lowest state found from 14 collinear starts. The list's distances and energies, per Mn or Fe atom, are from rougher runs with fewer k-points, on the structure relaxed from parallel spins. With the two compared states relaxed and with the full k-points, this state lies 100 meV per Mn or Fe atom below parallel spins. The list leaves out further states, from −53 up.", "The electrons with a U may settle in several states, and this is the lowest that a search found in this cell."]}}